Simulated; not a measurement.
{"material": "W(110) on PdSi(111) (MnP structure)", "family": "metal films on ceramics with which they would react", "design": {"metal": "W(110)", "substrate": "PdSi(111)"}, "interface": "W(110) on PdSi(111) (MnP structure)", "metal_structure": "bcc", "model": "A clean film on a clean face, at 0 K. It is strained to a common cell with at least six of its atoms to a layer, and never to a smaller one or a multiple of that, even where the two lattices match, so it usually meets the face at many different sites. The work of adhesion is the work to part them, or twice the metal's surface energy if that is less. The contact angle follows from it by the Young–Dupré equation.", "method": "r²SCAN+rVV10 with PAW at 450 eV, in the DFT code. The learned potential PET-MAD searched for the face's reconstruction and the film's placing, and DFT relaxed the lowest that it found, with the ceramic's lower half held and the film's outer layers rigid. There is no dipole correction. Each material's crystal and surface energy, and an insulator's band edges, were calculated once beforehand, and aren't among this design's timed runs.", "check_against_measurements": {"summary": "This method failed its check. On 45 pairs that would react, changes in the work of adhesion were 1.3 J/m² from those of liquid drops, mostly read at second hand, where 0.45 was allowed and predicting none gives 0.94. Under half of the large changes had the right sign. The drops' works were divided by 0.78, for temperature. A real drop lies on the products of its reaction, while this film lies on the unreacted crystal. The angle was not scored, and the height and any barrier are unchecked.", "properties": {}}, "work_of_adhesion_J_per_m2": 4.26, "work_to_part_J_per_m2": 4.26, "work_to_part_before_sides_relax_J_per_m2": 5.03, "work_to_part_by_PET_MAD_J_per_m2": 3.64, "given_back_as_sides_relax_J_per_m2": {"film": 0.1, "ceramic": 0.67}, "contact_angle_degrees": 85, "metal_surface_energy_J_per_m2": 3.91, "ceramic_surface_energy_mean_of_both_faces_J_per_m2": 1.53, "first_layer_above_highest_ceramic_atom_angstrom": 1.97, "first_layer_to_nearest_ceramic_atom": {"W–Pd": {"least_angstrom": 2.77, "mean_angstrom": 3.05, "film_atoms": 6, "film_atoms_near_the_least": 4, "near_means_within_angstrom": 0.35}, "W–Si": {"least_angstrom": 2.53, "mean_angstrom": 2.59, "film_atoms": 6, "film_atoms_near_the_least": 6, "near_means_within_angstrom": 0.35}}, "in_the_top_angstrom_of_a_cell_of_the_bare_face": "3 Pd and 3 Si", "area_angstrom2": 44.4, "film_principal_strains": [0.0399, 0.0078], "angle_as_laid_between_film_shortest_in_plane_bond_and_face_shortest_repeat_degrees": 53.3, "k_mesh": [4, 4, 1], "crystals": ["PdSi is indexed in Pnma, with a = 5.577 Å, b = 3.423 Å, c = 6.132 Å, as DFT relaxed it. It started from the Crystallography Open Database's entry 1527349, which PET-MAD relaxed first."], "structure_relaxed_by_PET_MAD": {"cell_angstrom": [[6.543, 0.0, 0.0], [-1.79, 6.791, 0.0], [0.0, 0.0, 28.713]], "elements": ["Pd", "Si", "Pd", "Si", "Si", "Pd", "Si", "Pd", "Pd", "Si", "Pd", "Si", "Si", "Pd", "Si", "Pd", "Pd", "Si", "Pd", "Si", "Si", "Pd", "Si", "Pd", "Pd", "Si", "Pd", "Si", "Si", "Pd", "Si", "Pd", "W", "W", "W", "W", "W", "W", "W", "W", "W", "W", "W", "W", "W", "W", "W", "W", "W", "W", "W", "W", "W", "W", "W", "W"], "positions_angstrom": [[3.121, 3.592, 5.5], [0.828, 2.995, 5.893], [-0.895, 4.768, 6.27], [3.24, 5.844, 6.107], [0.859, 6.466, 6.26], [0.143, 0.726, 6.483], [4.893, 2.385, 6.56], [2.528, 1.803, 7.497], [1.546, 4.532, 7.792], [-0.83, 4.095, 8.524], [3.947, 5.825, 8.733], [1.548, 6.716, 8.867], [0.765, 0.869, 8.886], [4.902, 1.796, 9.082], [3.149, 3.502, 9.277], [0.742, 3.022, 10.056], [-0.152, 5.729, 10.27], [3.889, 5.26, 11.154], [3.886, 0.203, 11.366], [1.552, 1.116, 11.407], [5.478, 2.077, 11.465], [3.084, 2.968, 11.819], [1.369, 4.704, 12.016], [-0.946, 4.186, 12.491], [6.31, 0.263, 12.77], [2.605, 7.112, 14.498], [2.164, 0.965, 13.816], [-0.28, 1.929, 14.65], [3.501, 2.726, 14.596], [1.135, 3.825, 14.325], [-0.568, 5.636, 14.541], [3.586, 5.013, 14.139], [2.885, 4.041, 16.685], [1.366, 1.796, 16.593], [1.158, 6.286, 16.464], [-0.397, 4.032, 16.646], [4.634, 1.789, 16.649], [4.443, 6.313, 16.57], [4.52, 4.043, 18.798], [2.936, 1.762, 18.791], [2.832, 6.317, 18.759], [1.23, 4.054, 18.779], [-0.306, 1.767, 18.802], [-0.44, 6.308, 18.752], [2.887, 4.044, 20.978], [1.303, 1.78, 20.978], [1.2, 6.307, 20.978], [-0.384, 4.044, 20.978], [4.575, 1.78, 20.978], [4.472, 6.307, 20.978], [4.523, 4.044, 23.213], [2.939, 1.78, 23.213], [2.836, 6.307, 23.213], [1.252, 4.044, 23.213], [-0.333, 1.78, 23.213], [-0.436, 6.307, 23.213]]}, "structure_relaxed_by_DFT": {"cell_angstrom": [[6.543, 0.0, 0.0], [-1.79, 6.791, 0.0], [0.0, 0.0, 28.713]], "elements": ["Pd", "Si", "Pd", "Si", "Si", "Pd", "Si", "Pd", "Pd", "Si", "Pd", "Si", "Si", "Pd", "Si", "Pd", "Pd", "Si", "Pd", "Si", "Si", "Pd", "Si", "Pd", "Pd", "Si", "Pd", "Si", "Si", "Pd", "Si", "Pd", "W", "W", "W", "W", "W", "W", "W", "W", "W", "W", "W", "W", "W", "W", "W", "W", "W", "W", "W", "W", "W", "W", "W", "W"], "positions_angstrom": [[3.121, 3.592, 5.5], [0.828, 2.995, 5.893], [-0.895, 4.768, 6.27], [3.24, 5.844, 6.107], [0.859, 6.466, 6.26], [0.143, 0.726, 6.483], [4.893, 2.385, 6.56], [2.528, 1.803, 7.497], [1.546, 4.532, 7.792], [-0.83, 4.095, 8.524], [3.947, 5.825, 8.733], [1.548, 6.716, 8.867], [0.765, 0.869, 8.886], [4.902, 1.796, 9.082], [3.149, 3.502, 9.277], [0.742, 3.022, 10.056], [-0.152, 5.719, 10.256], [3.921, 5.253, 11.155], [3.887, 0.163, 11.36], [1.536, 1.101, 11.4], [5.485, 2.05, 11.447], [3.112, 2.944, 11.805], [1.38, 4.661, 11.978], [-0.925, 4.166, 12.504], [6.295, 0.268, 12.779], [2.595, 7.101, 14.475], [2.188, 0.978, 13.793], [-0.288, 1.964, 14.592], [3.489, 2.745, 14.546], [1.165, 3.831, 14.326], [-0.519, 5.652, 14.494], [3.634, 5.018, 14.163], [2.857, 4.05, 16.642], [1.328, 1.794, 16.548], [1.152, 6.308, 16.452], [-0.42, 4.041, 16.589], [4.605, 1.8, 16.606], [4.425, 6.312, 16.544], [4.504, 4.048, 18.767], [2.925, 1.771, 18.743], [2.819, 6.324, 18.719], [1.211, 4.063, 18.729], [-0.324, 1.778, 18.75], [-0.458, 6.312, 18.71], [2.873, 4.048, 20.931], [1.289, 1.785, 20.931], [1.186, 6.312, 20.931], [-0.398, 4.048, 20.931], [4.561, 1.785, 20.931], [4.458, 6.312, 20.931], [4.509, 4.048, 23.166], [2.925, 1.785, 23.166], [2.822, 6.312, 23.166], [1.238, 4.048, 23.166], [-0.347, 1.785, 23.166], [-0.45, 6.312, 23.166]]}, "notes_on_the_results": {"warnings": ["The ceramic itself would cleave for less than the work of adhesion, at 3.06 J/m².", "By PET-MAD's energies of known phases, these two would react, by 0.10 eV an atom. This is their contact before any new phase has grown."]}, "run_times": ["search of a film's placings with PET-MAD (56 atoms): 48 s on 16 vCPUs (AMD EPYC).", "r²SCAN+rVV10 relaxation of a slab, 5 runs (24 to 56 atoms): 27 to 664 s each on 16 vCPUs (AMD EPYC, Intel Xeon)."]}